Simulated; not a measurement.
{"formula": "BiCrGeO6", "space_group": "P4_2nm", "property": "lattice thermal conductivity", "of": {"temperature_K": 600}, "method": {"name": "the phonons' Boltzmann equation with three-phonon, four-phonon and isotope scattering but none by spins, and wave-like tunnelling between branches, on forces from r²SCAN+U", "program": "The DFT code, phono3py 4.13 and FourPhonon 1.3, with our own scripts for the force constants", "known_error": "In our test of r²SCAN near 300 K on 44 crystals that are bonded in three dimensions, it lay typically 13% above single crystals' measured values and 50% above polycrystals', and one in ten was off by a factor of 2. None of those was a metal or a magnet, or held hydrogen."}, "notes": ["The crystal is taken as perfectly ordered, and any mixing of its elements on one kind of site, as in a solid solution, would usually lower the conductivity, and greatly if their masses differ widely.", "The conductivity is a mean over directions, for the perfect lattice as it is at 0 K, whether or not that survives to this temperature.", "The force constants were fitted to the forces in 78 randomly displaced supercells, with Born charges found by perturbation theory with PBEsol+U, on the crystal as relaxed in that, with a U of 2.8 eV on Cr.", "The forces are those of the antiferromagnetic state that was calculated, at 0 K. Heat that the spins carry is left out, and so is their scattering of phonons. That scattering would lower the lattice's part, above all where the spins are disordered. In our test at 300 K, MnF₂, MnO and MnTe, and NiO and Fe₂O₃ with a U, came out at 0.7 to 1.4 times their measured conductivities, but Cr₂O₃ at 3.4 times.", "The strongest bonds set the cubic forces' share, which says little of a loosely held atom.", "The carriers' medians are weighted by the heat that each mode carries, and that of the free path needn't be the product of the other two. These medians follow whichever modes still carry the heat, so more scattering can raise them.", "Branches are counted from the lowest at each wavevector.", "The phonons' mesh has 405 wavevectors, and a listed mode's share of the heat is that of all its equivalent wavevectors together. The modes nearest Γ also stand for the longer waves that the mesh misses, so their shares, and those of the lowest frequencies, depend on the mesh.", "Tunnelling between branches is in the conductivity, and is left out of the shares of the heat and of the medians.", "The heat capacity and the diffusivity too are the vibrations' alone.", "Wavevectors q are in the reciprocal axes of the conventional cell.", "The vibrations are calculated without spin–orbit coupling, which can shift them with such heavy atoms.", "The remaining notes are on the crystal's structure and ground state.", "In our tests on oxides, the gap in r²SCAN with a U missed measured ones by 0.5 eV on average, and was about as often too wide as too narrow.", "r²SCAN+U can choose the wrong magnetic order, or give one to a crystal that really has none."], "values": {"conductivity_W_per_m_K": 7.1, "conductivity_by_axis_W_per_m_K": {"a": 6.8, "b": 6.8, "c": 7.8}, "isotopically_pure_conductivity_W_per_m_K": 7.1, "conductivity_in_100_nm_grains_W_per_m_K": 4.9, "conductivity_by_axis_within_one_100_nm_grain_W_per_m_K": {"a": 5.0, "b": 5.0, "c": 4.8}, "frequency_below_which_heat_is_carried_in_100_nm_grains_cm-1": {"50%": 93, "90%": 237}, "percent_of_heat_by_the_lowest_three_branches_in_100_nm_grains": 60, "lattice_thermal_diffusivity_mm2_per_s": 2.0, "isochoric_heat_capacity_MJ_per_m3_K": 3.47, "heat_carriers": {"median_free_path_nm": 34, "median_speed_km_per_s": 3.4, "median_lifetime_ps": 9.0, "percent_of_heat_capacity_that_carries_half_the_heat": 0.66}, "frequency_below_which_heat_is_carried_cm-1": {"50%": 73, "90%": 173}, "percent_of_heat_by_frequency_cm-1": {"0 to 50": 24, "50 to 100": 43, "100 to 150": 21, "150 to 200": 4, "200 to 250": 3, "250 to 300": 3, "over 300": 3}, "percent_of_heat_by_branch": {"1": 27, "2": 18, "3": 24, "4": 5, "5": 10, "6": 3, "7 to 54": 13}, "modes_that_carry_the_most_heat": [{"branch": 3, "at": "q = (0, 0, 1/5)", "equivalent_wavevectors": 2, "frequency_cm-1": 57, "speed_km_per_s": 7.6, "lifetime_ps": 43, "percent_of_heat": 6.6}, {"branch": 3, "at": "q = (1/9, 0, 1/5)", "equivalent_wavevectors": 8, "frequency_cm-1": 73, "speed_km_per_s": 6.5, "lifetime_ps": 15, "percent_of_heat": 6.3}, {"branch": 1, "at": "q = (1/9, 0, 0)", "equivalent_wavevectors": 4, "frequency_cm-1": 30, "speed_km_per_s": 3.7, "lifetime_ps": 53, "percent_of_heat": 4.4}, {"branch": 3, "at": "q = (1/9, 0, 0)", "equivalent_wavevectors": 4, "frequency_cm-1": 47, "speed_km_per_s": 5.7, "lifetime_ps": 20, "percent_of_heat": 4.0}, {"branch": 1, "at": "q = (1/9, 0, 1/5)", "equivalent_wavevectors": 8, "frequency_cm-1": 39, "speed_km_per_s": 3.5, "lifetime_ps": 24, "percent_of_heat": 2.9}, {"branch": 2, "at": "q = (1/9, 0, 1/5)", "equivalent_wavevectors": 8, "frequency_cm-1": 49, "speed_km_per_s": 4.5, "lifetime_ps": 12, "percent_of_heat": 2.2}, {"branch": 1, "at": "q = (2/9, 1/9, 1/5)", "equivalent_wavevectors": 16, "frequency_cm-1": 60, "speed_km_per_s": 3.7, "lifetime_ps": 11, "percent_of_heat": 2.2}, {"branch": 1, "at": "q = (1/9, 1/9, 1/5)", "equivalent_wavevectors": 8, "frequency_cm-1": 38, "speed_km_per_s": 3.0, "lifetime_ps": 24, "percent_of_heat": 1.9}], "heat_capacity_weighted_anharmonic_linewidth_percent_of_frequency": 2.5, "cubic_forces_at_classical_thermal_displacements_percent_of_harmonic": 18, "four_phonon_percent_of_heat_carrying_phonons_scattering": 7, "tunnelling_percent_of_conductivity": 7}, "structure": {"cell": {"a": 4.622, "c": 9.208}, "sites": [["Bi", "2a", 0, 0, 0], ["Cr", "2a", 0, 0, 0.3327], ["Ge", "2a", 0, 0, 0.6667], ["O", "4c", 0.1795, 0.1795, 0.5056], ["O", "4c", 0.1956, 0.1956, 0.8194], ["O", "4c", 0.206, 0.206, 0.1741]], "relaxed_in": "r²SCAN+U (U = 1 eV on Cr)", "starting_structure": "a calculated one from the Alexandria database"}, "ground_state": {"method": "r²SCAN+U", "program": "dft", "energy_above_hull_meV_per_atom": 97, "magnetic_order": "antiferromagnetic"}, "notes_on_the_results": {"notes": ["The conductivity would be 7% higher without four-phonon scattering, and unchanged in the relaxation-time approximation.", "Our own correction for the longest sound waves, which phono3py's mesh samples poorly, gives 14% of the conductivity.", "The grains' walls are taken to scatter every phonon. The conductivity in grains includes 0.52 W/(m K) of tunnelling, which was calculated again with the walls' scattering added to the modes' widths. The values by axis within one grain include tunnelling.", "Tunnelling isn't calculated again for the mean values without four-phonon scattering and with one isotope of each element, but is held at 0.51 W/(m K).", "By the fitted force constants, the lowest optical mode at Γ is 89 cm⁻¹, moving the atoms mostly perpendicular to c, with 82% of its kinetic energy on Bi and 10% on Ge; and the lowest mode of the waves that double the cell, at Z, is 59 cm⁻¹, moving the atoms mostly perpendicular to c, with 65% of its kinetic energy on Bi, 14% on O and 14% on Ge. A mode can be low because its atoms are heavy, so these shares needn't show which atom is held most loosely.", "A separate calculation of its harmonic spectrum, by frozen waves, found no imaginary mode at its own wavevectors."]}, "run_times": {"this_property": ["Drawing of randomly displaced supercells: 2 s on 4 vCPUs (AMD EPYC).", "r²SCAN+U single point, 82 runs (spin-polarised): from 14 s (54 atoms, 12 k-points) to 1.8 min (90 atoms, 3×3×3 k-mesh) on 16 vCPUs, summing to 44 min.", "PBEsol+U single point, 5 runs (18 atoms, spin-polarised): from 17 s (32 k-points, light settings) to 51 s (192 k-points) on 4 vCPUs (Intel Xeon), summing to 2.3 min.", "PBEsol+U single point (18 atoms, 256 k-points, spin-polarised): 17 s on 16 vCPUs (AMD EPYC).", "PBEsol+U search for the lowest filling of the orbitals, 2 runs (18 atoms, 18 k-points, spin-polarised, light settings): 11 to 13 s each on 4 vCPUs.", "PBEsol+U relaxation (18 atoms, 100 k-points, spin-polarised, 6 steps): 21 s on 16 vCPUs (AMD EPYC).", "PBEsol+U single point with band energies (18 atoms, 192 k-points, bands at 104 k-points, spin-polarised): 18 s on 16 vCPUs (AMD EPYC).", "PBEsol+U single point with band energies (18 atoms, 192 k-points, bands at 8 k-points, spin-polarised): 41 s on 4 vCPUs (Intel Xeon).", "PBEsol+U DFPT permittivity and Born charges with their ground state (18 atoms, 192 k-points, 864-point k-mesh for the field's response in a reduced basis, spin-polarised): 6.9 min on 16 vCPUs (AMD EPYC).", "phono3py and FourPhonon, phonon Boltzmann transport with three-phonon scattering and randomly sampled four-phonon processes, after a fit of force constants to given forces (18 atoms, 405 three-phonon q-points): 2.8 min on 16 vCPUs (AMD EPYC).", "Together these used 15 vCPU-hours."]}}